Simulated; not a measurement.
{"formula": "Y2IrO6", "space_group": "P2_1/c", "property": "band gap and magnetic moments under pressure", "method": {"name": "r²SCAN, from cells of slightly less and more volume with the shape and atoms relaxed, at 0 K", "program": "dft", "known_error": "In our tests of r²SCAN on nine mostly stiff crystals without moments, the gap's dE/d ln V was on average 1.0 eV from the measured one and its dE/dP 7 meV per GPa, though a soft crystal's error per GPa can be many times that, and those tests say nothing of a magnet's slopes."}, "notes": ["The slopes leave out spin–orbit coupling, which can change them.", "The remaining notes are on the crystal's structure and ground state.", "The magnetic orders were compared without spin–orbit coupling, which is strong on Ir, and can change which is lowest.", "r²SCAN can choose the wrong magnetic order, or give one to a crystal that really has none."], "caution": "Some of these results are doubtful; see the notes after them.", "structure": {"cell": {"a": 5.304, "b": 5.824, "c": 8.869, "beta": 121.13}, "sites": [["Y", "4e", 0.2963, 0.0884, 0.7573], ["Ir", "2a", 0, 0, 0], ["O", "4e", 0.0809, 0.0678, 0.2321], ["O", "4e", 0.2326, 0.7229, 0.0841], ["O", "4e", 0.3506, 0.1664, 0.0524]], "relaxed_in": "r²SCAN", "starting_structure": "a calculated one from the Alexandria database"}, "values": {"gap_slope_with_pressure_meV_per_GPa": null, "gap_slope_with_log_volume_eV": null, "least_direct_gap_slope_with_log_volume_eV": null, "log_moment_slope_with_log_volume": 0.21, "hydrostatic_bulk_modulus_GPa": 48.8}, "ground_state": {"method": "r²SCAN", "program": "dft", "energy_above_hull_meV_per_atom": 38, "band_gap_eV": 0.66, "band_gap_with_spin_orbit_eV": 0.57, "magnetic_order": "antiferromagnetic"}, "notes_on_the_results": {"notes": ["With 2% less and more volume (steps of 0.02 in ln V), and the shape and atoms relaxed, in the same magnetic order, the pressure changes by +1.04 and −0.91 GPa, which is a bulk modulus of 48.8 GPa. Each 1% of volume changes a by 0.41%, b by −0.30% and c by 0.58%, and the angles too.", "The r²SCAN gap changes by −27 meV when squeezed and by +36 meV when stretched. Those make no single slope. The squeezed side alone gives a dE/d ln V of 1.34 eV and the stretched side 1.81, and neither counts as a result.", "The least direct gap changes by −33 meV when squeezed and by +43 meV when stretched. Those make no single slope. The squeezed side alone gives a dE/d ln V of 1.66 eV and the stretched side 2.14, and neither counts as a result.", "The integral of the spin density's size, which is 0.33 μB per atom, changes by −0.48% when squeezed and by +0.38% when stretched, so d ln m/d ln V is 0.21.", "Its elastic constants give a hydrostatic bulk modulus of 45.7 GPa instead, so the modulus and any slopes are rough.", "The remaining notes are on the crystal's structure and ground state.", "Without a U, the gap in r²SCAN of a compound with moments on an open d shell can be several times too narrow."]}, "run_times": {"this_property": ["r²SCAN relaxation in a fixed cell, 9 runs (18 atoms, 168 k-points, spin-polarised): from 36 s (3 steps) to 67 s (5 steps) on 16 vCPUs (AMD EPYC), summing to 7.2 min.", "r²SCAN single point with band energies, 3 runs (18 atoms, 168 k-points, bands at 96 k-points, spin-polarised): 25 to 32 s each on 16 vCPUs (AMD EPYC), summing to 84 s.", "Together these used 2.3 vCPU-hours."]}}